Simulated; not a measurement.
{"formula": "TlPbPS4", "space_group": "P2_1/m", "property": "Bader charges", "method": {"name": "r²SCAN+rVV10, with Bader's analysis of the density", "program": "our DFT code", "known_error": "In our tests on over 100 crystals, our DFT code's and VASP's mean charges of an element differed by 0.01 e in the median, and by about 0.3 e at most, in perchlorates, where our DFT code's match a calculation with all the electrons."}, "notes": ["A Bader charge is not an oxidation state: in a salt it's usually smaller, and in an alloy it also counts how the atoms share the space.", "Our own script averages the atoms' charges, and gives any maximum of the density on a bond between two like atoms of a non-metal or metalloid to those atoms.", "The values leave out spin–orbit coupling.", "The remaining notes are on the crystal's structure and ground state.", "The gap in r²SCAN+rVV10 is typically 20 to 30% too narrow, by our tests.", "With spin–orbit coupling a gap in r²SCAN+rVV10 is usually too narrow, so it needn't be nearer the real one than the gap without."], "structure": {"cell": {"a": 6.483, "b": 6.576, "c": 8.638, "beta": 108.47}, "sites": [["Tl", "2e", 0.2126, 0.25, 0.4222], ["Pb", "2e", 0.2635, 0.25, 0.9558], ["P", "2e", 0.6941, 0.25, 0.7966], ["S", "2e", 0.8631, 0.25, 0.043], ["S", "2e", 0.8982, 0.25, 0.6596], ["S", "4f", 0.5063, 0.5018, 0.255]], "relaxed_in": "r²SCAN+rVV10", "starting_structure": "a calculated one from the Alexandria database"}, "values": {"mean_charges_e": {"Tl": 0.68, "Pb": 1.15, "P": 1.57, "S": -0.85}, "mean_basin_volumes_Å3": {"Tl": 30.0, "Pb": 23.4, "P": 9.8, "S": 27.9}}, "ground_state": {"method": "r²SCAN+rVV10", "program": "our DFT code", "energy_above_hull_meV_per_atom": 0, "magnetic_order": "none"}, "run_times": {"this_property": ["Our DFT code, r²SCAN+rVV10 single point with Bader charges (14 atoms, 120 k-points): 6 s on 16 vCPUs (AMD EPYC)."]}}